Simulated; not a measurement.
{"formula": "LaTiGe", "space_group": "P4/nmm", "property": "orbital make-up of the electronic states", "method": {"name": "r²SCAN, with Löwdin's projections of the states", "program": "our DFT code", "known_error": "In our tests on 61 crystals, our DFT code and VASP agreed within 0.05 eV on a centre and 1 point on a share nine times in ten, but another choice of orbitals often changes a share by 10 to 60% of itself, and typically moves a centre by 0.1 eV, or by 0.3 for an early metal's d and 0.7 for a metal's p."}, "notes": ["Our DFT code projects the states on free atoms' orbitals, made orthogonal by Löwdin's method, and our own script averages over energy, so counts and shares are approximate.", "A shell's centre is the mean energy of the middle 80% of its filled states, over all its element's atoms, and its marks are the means around their 10% and 90% points. Its count includes its share of the bonds, so a formally empty shell has one too.", "Energies are from the Fermi level, and states are counted down to −12 eV, or −17 for La 5d, Ti 3d, Ge 4s and Ge 4p. A shell may have gaps between its marks, so its centre is a mean and needn't be a level. Weight in a distant band can pull a mark far out, and the centre too.", "Densities of states are of both spins, and are converged to about 5%, except beside narrow peaks and in dips. Those at the Fermi level are averaged over about 0.1 eV, so beside a steep edge they take in its tail.", "The rest of the states lies in shells that aren't named, such as most elements' outer s, or in no orbital, as between the atoms. Most metals' empty p shells aren't projected on, so their neighbours' counts and shares take in part of that weight.", "The d shell of La is wide enough to take in part of the neighbours' states, so its weight in the filled states and at the Fermi level can be too high.", "The f shell of La is empty in the free atom, so its count is mixed in from other states, and its weight in the filled states and at the Fermi level depends much on the projection.", "The remaining notes are on the crystal's structure and ground state.", "r²SCAN can give a metal moments that are too large, or that the real one lacks, and can choose the wrong order."], "caution": "The crystal's structure or ground state is in some doubt; see the notes after the results.", "values": {"filled_shells": {"La 5d": {"electrons_per_atom": 2.2, "centre_eV": -1.61, "lower_mark_eV": -5.8, "upper_mark_eV": -0.3}, "La 4f": {"electrons_per_atom": 0.1, "centre_eV": -1.22, "lower_mark_eV": -3.8, "upper_mark_eV": -0.2}, "Ti 3d": {"electrons_per_atom": 2.8, "centre_eV": -1.26, "lower_mark_eV": -3.6, "upper_mark_eV": -0.3}, "Ge 4s": {"electrons_per_atom": 1.4, "centre_eV": -8.3, "lower_mark_eV": -8.8, "upper_mark_eV": -7.1}, "Ge 4p": {"electrons_per_atom": 3.2, "centre_eV": -2.16, "lower_mark_eV": -3.5, "upper_mark_eV": -1.0}}, "states_at_the_fermi_level_per_eV_per_atom": 0.51, "mean_states_per_eV_per_atom_in_ranges_from_the_fermi_level": {"−1.5 to 0 eV": 0.79, "−0.3 to 0 eV": 0.77, "0 to 0.3 eV": 0.47, "0 to 1.5 eV": 0.86}, "shares_at_the_fermi_level_percent": {"Ti 3d": 47, "La 5d": 34, "Ge 4p": 7, "La 4f": 4, "Ge 4s": 1, "the rest": 8}, "states_at_the_fermi_level_per_eV_per_atom_of_its_element": {"La 5d": 0.51, "La 4f": 0.056, "Ti 3d": 0.72, "Ge 4s": 0.008, "Ge 4p": 0.1}}, "structure": {"origin_choice": 2, "cell": {"a": 4.154, "c": 8.29}, "sites": [["La", "2c", 0.25, 0.25, 0.3487], ["Ti", "2a", 0.75, 0.25, 0], ["Ge", "2c", 0.25, 0.25, 0.7881]], "relaxed_in": "r²SCAN", "starting_structure": "a calculated one from the Materials Project"}, "ground_state": {"method": "r²SCAN", "program": "our DFT code", "energy_above_hull_meV_per_atom": 6, "magnetic_order": "antiferromagnetic"}, "notes_on_the_results": {"notes": ["Within 1.5 eV of the Fermi level the density of states, per eV and atom and averaged over about 0.1 eV, is highest (1.48) at the upper end of that range. Within 1.5 eV of the Fermi level it is lowest (0.31) at −1.15 eV.", "The remaining notes are on the crystal's structure and ground state.", "In its magnetic order, a distortion shifts atoms by up to 0.04 Å, which is averaged out in the structure that is given."]}, "run_times": {"this_property": ["Our DFT code, r²SCAN single point with density of states (24 atoms, 90 k-points, 528-point k-mesh for the density of states, spin-polarised): 6.5 min on 16 vCPUs (AMD EPYC)."]}}